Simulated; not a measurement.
{"formula": "Cd2ZnTe2Se", "space_group": "Cmc2_1", "property": "point defect", "of": {"defect": "Zn vacancy"}, "method": {"name": "DD-RSH-CAM supercell at one k-point, with the atoms held where r²SCAN+rVV10 left them after a search in PBEsol, and corrected for its size", "program": "VASP 6.6.1, with our DFT code for the band gap and the permittivities, and pydefect 0.10.1 for the correction", "known_error": "This sort of defect wasn't checked systematically, but donors' levels deeper than 0.1 eV were 0.4 eV from measured ones on average, and anion vacancies' 0.2 eV."}, "notes": ["Charges from +4 to −2 were calculated, in a supercell of 48 atoms whose images lie 10.4 Å apart. There, at one mean-value k-point, away from Γ, VASP relaxed 37 defect structures with PBEsol, and then, with r²SCAN+rVV10, the best at each charge that the defect held. A relaxation stops, often at its first step in the second functional, once it is predicted to gain under 4 meV more in the first or 8 meV in the second, and that gain is counted. One that runs out of steps may have up to 50 meV left. The size correction (after Kumagai and Oba) uses a static permittivity of 10.0 to 10.5 by axis.", "VASP then ran DD-RSH-CAM on six of the defect's structures and on the perfect cell, with the atoms held. Those are the states that were stable in r²SCAN or might become so, and the hybrid hasn't tested any other charge. The valence-band top is the perfect cell's highest level, moved by r²SCAN's step from its k-point to the true top, and the gap of 2.2 eV is DD-RSH-CAM's by our DFT code. These values leave out spin–orbit coupling, which narrows the ground state's gap by 0.20 eV. DD-RSH-CAM's share of exact exchange falls from 100% at short range to 14% at long range, which is the inverse of the crystal's electronic permittivity, and is half way between at 0.4 Å.", "At a charge of 0 or above, the vacancy's holes can bond the anions around it in many ways. So further starting structures brought those anions together, or moved one towards the empty site. The most promising new structures, if any, were also relaxed in r²SCAN+rVV10, and count where it finds them clearly lower. A still lower one isn't ruled out.", "The remaining notes are on the crystal's structure and ground state.", "The gap in r²SCAN+rVV10 is typically 20 to 30% too narrow, by our tests.", "With spin–orbit coupling a gap in r²SCAN+rVV10 is usually too narrow, so it needn't be nearer the real one than the gap without."], "caution": "Some of these results are doubtful; see the notes after them.", "structure": {"cell": {"a": 13.283, "b": 7.594, "c": 7.158}, "sites": [["Cd", "8b", 0.1564, 0.1779, 0], ["Zn", "4a", 0, 0.3558, 0.4768], ["Te", "8b", 0.1562, 0.1794, 0.6063], ["Se", "4a", 0, 0.3562, 0.1321]], "relaxed_in": "r²SCAN+rVV10", "starting_structure": "a calculated one from the Alexandria database"}, "values": {"host_band_gap_eV": 2.2, "stable_charges": null, "transition_levels": [{"charges": "+3/0", "above_valence_band_eV": null, "below_conduction_band_eV": null}, {"charges": "0/-2", "above_valence_band_eV": 0.89, "below_conduction_band_eV": 1.31}]}, "ground_state": {"method": "r²SCAN+rVV10", "program": "our DFT code", "energy_above_hull_meV_per_atom": 30, "magnetic_order": "none"}, "notes_on_the_results": {"notes": ["As the Fermi level rises through the gap, the defect's charge seems to go from +3 to 0, then −2. (+3/0) isn't settled: at a charge of +2, a further electron may well be held like the one before it, but this method can't show by how much. The charge of 0 may not be stable at all, since the state at a charge of +1 may lie lower. (0/−2) lies 0.89 eV above the valence-band top and 1.31 eV below the conduction-band bottom. It takes more than one electron at once, but there the charge −1 lies 0.04 eV higher, so near that a negative U isn't shown.", "Counting from the valence-band top, the study from r²SCAN+rVV10's energies, in HSE06's gap of 1.7 eV, has (0/−1) unsettled at 0.38 eV; (−1/−2) at 0.72 eV. That puts (−1/−2) 1.03 eV below HSE06's conduction-band bottom. That study's energy at a charge of −1 isn't plain r²SCAN's, whose self-interaction tends to spread a carrier. The trapped hole's energy is taken from its orbital, as calculated in the same structure without that carrier.", "At a charge of −2, its 2 nearest Se (at first 2.46 Å away) move about 0.1 Å inwards, and its 2 nearest Te (at first 2.64 Å away) move about 0.2 Å inwards. At a charge of 0, its 2 nearest Se (at first 2.46 Å away) move about 0.1 Å inwards, and its 2 nearest Te (at first 2.64 Å away) move about 0.5 Å inwards, and two Te have formed a bond of 2.84 Å. At a charge of +3, with one unpaired electron and 78% of the atoms' spin on one Te and two Se, one Te atom nearby moves 2.7 Å, into the empty site, and then has 2 Se at 2.68 to 2.76 Å and 1 Te at 2.82 Å.", "At a charge of +4, DD-RSH-CAM leaves a force of 0.9 eV/Å, net of any in the perfect cell, on an atom of a localised state that misses being stable by 0.47 eV, so that state might gain up to some tenths of an eV by relaxing. With self-interaction taken out, the study in r²SCAN traps a hole 0.72 eV from the valence-band top, at a charge of −1. Methods can differ by half an eV or more on such a carrier, even on one structure.", "These further numbers aren't settled. By DD-RSH-CAM's own states, at +4, +3, 0, −1 and −2, (+3/0) lies 0.12 eV above the valence-band top.", "At a charge of +3 it has in effect become Te on Zn's site beside a vacancy of Te. No barrier to that change was calculated, so a plain vacancy may persist, with other levels. Only the nearest neighbours are listed, so longer bonds may be left out."]}, "run_times": {"this_property": ["Our DFT code, r²SCAN DFPT permittivity and Born charges with their ground state (12 atoms, 72 k-points, 6×6×6 k-mesh for the density and further k-points of its own for the field's response): 8.9 min on 4 vCPUs (Intel Xeon 6975P-C).", "Our DFT code, RPA@r²SCAN dielectric matrix at one q-point with its ground state (12 atoms, 2 k-points, 1,506 empty bands, 150 eV screening cutoff): 56 s on 16 vCPUs (AMD EPYC).", "Our DFT code, DD-RSH-CAM single point (12 atoms, 48 k-points): 4.2 min on 16 vCPUs (AMD EPYC).", "Our DFT code, r²SCAN single point, 2 runs (12 atoms): 11 s (36 k-points) and 20 s (120 k-points) on 4 vCPUs (AMD EPYC 9R45).", "Our DFT code, r²SCAN single point with band energies, 3 runs (12 atoms): from 31 s (64 k-points, bands at 4 k-points) to 43 s (36 k-points, bands at 51 k-points) on 4 vCPUs (Intel Xeon), summing to 1.9 min.", "Our DFT code, HSE06 single point (12 atoms, 48 k-points): 3.2 min on 16 vCPUs (AMD EPYC).", "Our DFT code, r²SCAN DFPT Γ-point phonons, permittivity and Born charges with their ground state (12 atoms, 72 k-points, 6×6×6 k-mesh for the density and further k-points of its own for the field's response): 3.8 min on 16 vCPUs (Intel Xeon).", "pydefect, finite-size charge corrections, 42 runs: 2 to 4 s each on 4 vCPUs, summing to 1.8 min.", "Its runs, timed or not, include those on the perfect crystal, and the semilocal search for the defect's structures."]}}